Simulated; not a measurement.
{"formula": "Sr5Ga2Ge", "space_group": "I4/mcm", "property": "plasma frequency and Fermi velocity", "method": {"name": "r²SCAN", "program": "The DFT code and BoltzTraP2 26.3.1", "known_error": "In our tests on 28 metals, its plasma frequencies missed the measured ones by 13% in the median and were mostly too high, most of all in the magnets Fe and FeSn, at 1.7 and 2.6 times the measured."}, "notes": ["BoltzTraP2 interpolated the bands from 105 irreducible k-points. The sums over the Fermi surface are at 300 K, without spin–orbit coupling. The plasma frequency is Drude's, unscreened. All electrons are taken to have one mean free path λ, which isn't calculated. Correlations that make electrons heavier are left out.", "These are the figures of the magnetic order that is given, and can change much with that order."], "caution": "The crystal's structure or ground state is in some doubt; see the notes after the results.", "structure": {"cell": {"a": 8.262, "c": 15.976}, "sites": [["Sr", "4c", 0, 0, 0], ["Sr", "16l", 0.1803, 0.6803, 0.145], ["Ga", "8h", 0.395, 0.895, 0], ["Ge", "4a", 0, 0, 0.25]], "relaxed_in": "r²SCAN", "starting_structure": "a calculated one from the Alexandria database"}, "values": {"plasma_frequency_eV": 1.74, "rms_fermi_velocity_1e5_m_per_s": 2.84, "resistivity_times_mean_free_path_1e-16_ohm_m2": 53.4, "lowest_plasma_frequency_eV": 1.05, "highest_plasma_frequency_eV": 2.0, "resistivity_times_mean_free_path_along_best_axis_1e-16_ohm_m2": 41.9, "resistivity_times_mean_free_path_along_worst_axis_1e-16_ohm_m2": 119, "spin_polarisation_of_current_percent": 14}, "ground_state": {"method": "r²SCAN", "program": "dft", "energy_above_hull_meV_per_atom": 39, "magnetic_order": "ferromagnetic", "kind_of_order_is_decided_in_this_method": false}, "notes_on_the_results": {"notes": ["The plasma frequency is 2.00 eV in the ab plane and 1.05 along c, with a root mean square of 1.74.", "The resistivity times λ is 41.9 × 10⁻¹⁶ Ω m² in the ab plane and 119 along c, with a harmonic mean of 53.4.", "The mean plasma frequency is 1.32 eV for the majority spin and 1.14 eV for the minority spin, which add in squares. In these sums the two spins have 0.41 and 0.08 states per eV and atom, with root-mean-square velocities of 2.34 and 4.64 × 10⁵ m/s. With one relaxation time, the current's spin polarisation is 14%, in favour of the majority spin.", "The remaining notes are on the crystal's structure and ground state.", "The magnetic order is undecided, since the lowest states are too close to rank with confidence. DFT often gives a metal weak moments that the real one lacks, so this one's may not be real."]}, "run_times": {"this_property": ["r²SCAN single point with band energies, 5 runs (16 atoms, 200 k-points, spin-polarised): from 18 s (bands at 20 k-points) to 1.8 min (bands at 320 k-points) on 16 vCPUs (AMD EPYC), summing to 4.9 min.", "BoltzTraP2, band interpolation and Boltzmann transport, 3 runs (16 atoms, 16 bands): from 3 s (20 irreducible k-points) to 4 s (105 irreducible k-points) on 4 vCPUs (Intel Xeon), summing to 10 s.", "Together these used 79 vCPU-minutes."]}}